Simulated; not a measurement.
{"formula": "Ba2TiVS6", "space_group": "P-3m1", "property": "magnetic ordering temperature, exchange couplings and magnons", "method": {"name": "r²SCAN linear response, with a classical Monte Carlo", "program": "The DFT code and UppASD 6.0.2", "known_error": "On insulators it came within a fifth of the measured ordering temperature for 10 of 16 in our first test, but within a quarter for only 3 of 11 in a second, where it gave 0.5 to 5 times the measured one."}, "notes": ["These values belong to the calculated collinear order, which may well not be the real one, and another order would have others.", "The spins are turned slightly, with all the electrons free to relax, and the energy is mapped on E = −Σ J e·e over pairs of unit vectors, so a positive J favours parallel spins.", "The response is on a k-mesh of 75 points, with 212 empty bands and a smearing of 0.05 eV.", "The model leaves out anisotropy, which can hold a collinear order against a small gain.", "The Curie–Weiss temperature is much rougher than an ordering temperature, and can have the wrong sign where couplings compete.", "A coupling's neighbours are the number of such pairs that an atom of its first site has, on average.", "With the same couplings, quantum spins S would have mean-field and Curie–Weiss temperatures (S + 1)/S times as large as these classical ones.", "The remaining notes are on the crystal's structure and ground state.", "r²SCAN can choose the wrong magnetic order, or give one to a crystal that really has none."], "caution": "Some of these results are doubtful; see the notes after them.", "structure": {"cell": {"a": 6.783, "c": 5.685}, "sites": [["Ba", "2d", "1/3", "2/3", 0.2565], ["Ti", "1a", 0, 0, 0], ["V", "1b", 0, 0, 0.5], ["S", "6i", 0.1647, 0.8353, 0.7437]], "relaxed_in": "r²SCAN", "starting_structure": "a calculated one from the Materials Project"}, "values": {"neel_temperature_K": null, "mean_field_temperature_K": null, "curie_weiss_temperature_K": -159, "model_keeps_the_order": false, "magnon_bandwidth_meV": null, "mean_spins_with_what_they_induce_μB": {"V": 0.63}, "chief_couplings": [{"pair": "V–V", "distance_Å": 5.68, "neighbours": 2, "spins": "opposed", "J_meV": -21.9}, {"pair": "V–V", "distance_Å": 6.78, "neighbours": 2, "spins": "parallel", "J_meV": -0.7}, {"pair": "V–V", "distance_Å": 6.78, "neighbours": 4, "spins": "opposed", "J_meV": 0.1}, {"pair": "V–V", "distance_Å": 8.85, "neighbours": 8, "spins": "parallel", "J_meV": 0.41}, {"pair": "V–V", "distance_Å": 8.85, "neighbours": 4, "spins": "opposed", "J_meV": 0.19}]}, "ground_state": {"method": "r²SCAN", "program": "dft", "energy_above_hull_meV_per_atom": 28, "magnetic_order": "antiferromagnetic", "kind_of_order_is_decided_in_this_method": false}, "notes_on_the_results": {"notes": ["In this calculation it is an insulator. That is judged on a k-mesh, between whose points so narrow a gap may close.", "All of one atom's couplings add up to: V +44.9 meV. In such a sum each counts as positive where it favours this order. The model fades them out between 7 and 14 Å, and each sum is of the faded ones, though the chief couplings are given whole. Pairs that the crystal's symmetry relates have different couplings in this order, which no Heisenberg model on a rigid lattice would give. The couplings are therefore averaged, and then add up to: V +45.9 meV. In the model, parallel spins lie 43 meV per spin above this order, with the structure held.", "Cooled in UppASD, the model ends in a spiral or canted state, 0.35 meV per spin below this order. That gain is 1.5% of the cooled state's energy. In that state the V–V pairs at 8.85 Å that are opposed in this order have a mean cosine of +0.50, and the V–V pairs at 8.85 Å that are parallel in this order have a mean cosine of +0.50. That is for the averaged couplings. With those that were calculated, a small turn lowers this order's energy.", "In a classical Monte Carlo (UppASD) the cooled state orders at 45 K, against 180 K in mean field. Since that state isn't the collinear order that was calculated, neither of its temperatures is given as a value.", "The remaining notes are on the crystal's structure and ground state.", "The magnetic order is undecided, since the states that were compared may fill their orbitals differently.", "Calculated moments can open a gap as narrow as this crystal's in one that is really a metal, as r²SCAN's do in TaSe₂, though a real gap may also be wider."]}, "run_times": {"this_property": ["r²SCAN single point (20 atoms, 36 k-points, spin-polarised, light settings): 9 s on 16 vCPUs (AMD EPYC).", "r²SCAN single point with exchange couplings (20 atoms, 75 k-points, spin-polarised): 4.2 min on 16 vCPUs (AMD EPYC).", "UppASD, classical Heisenberg Monte Carlo temperature scan with the model's ground state (2 spins and 58 couplings per cell, supercells of some thousands of spins): 44 s on 16 vCPUs (AMD EPYC).", "Together these used 81 vCPU-minutes."]}}